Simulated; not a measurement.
{"formula": "Cs2AlBS4", "space_group": "Fddd", "property": "orbital make-up of the electronic states", "method": {"name": "r²SCAN+rVV10, with Löwdin's projections of the states", "program": "our DFT code", "known_error": "In our tests on 61 crystals, our DFT code and VASP agreed within 0.05 eV on a centre and 1 point on a share nine times in ten, but another choice of orbitals often changes a share by 10 to 60% of itself, and typically moves a centre by 0.1 eV, or by 0.3 for an early metal's d and 0.7 for a metal's p."}, "notes": ["Our DFT code projects the states on free atoms' orbitals, made orthogonal by Löwdin's method, and our own script averages over energy, so counts and shares are approximate.", "A shell's centre is the mean energy of the middle 80% of its filled states, over all its element's atoms, and its marks are the means around their 10% and 90% points. Its count includes its share of the bonds, so a formally empty shell has one too.", "Energies are from the valence-band top, and states are counted down to −17 eV. A shell may have gaps between its marks, so its centre is a mean and needn't be a level. Weight in a distant band can pull a mark far out, and the centre too.", "The shares of the highest filled and the lowest empty state are means over any states that are degenerate with them. Those within 0.3 eV can differ, since a flatter band nearby can outweigh that state.", "The empty d shell of Cs isn't projected on, so the other atoms' shares take in part of that weight.", "These states are calculated without spin–orbit coupling, which would split Cs 5p.", "The remaining notes are on the crystal's structure and ground state.", "The gap in r²SCAN+rVV10 is typically 20 to 30% too narrow, by our tests."], "caution": "Some of these results are doubtful; see the notes after them.", "values": {"filled_shells": {"Cs 5p": {"electrons_per_atom": 6.0, "centre_eV": -7.98, "lower_mark_eV": -8.2, "upper_mark_eV": -7.7}, "Al 3p": {"electrons_per_atom": 1.6, "centre_eV": null, "lower_mark_eV": null, "upper_mark_eV": -1.5}, "B 2p": {"electrons_per_atom": 2.2, "centre_eV": null, "lower_mark_eV": null, "upper_mark_eV": -2.7}, "S 3p": {"electrons_per_atom": 4.8, "centre_eV": -2.12, "lower_mark_eV": -5.0, "upper_mark_eV": -0.5}}, "shares_within_0.3_eV_of_the_valence_band_top_percent": {"S 3p": 97, "the rest": 2}, "shares_within_0.3_eV_of_the_conduction_band_bottom_percent": {"S 3p": 15, "Al 3p": 10, "B 2p": 1, "the rest": 73}, "shares_of_the_highest_filled_state_percent": {"S 3p": 98, "the rest": 2}, "shares_of_the_lowest_empty_state_percent": {"S 3p": 12, "Al 3p": 12, "B 2p": 2, "the rest": 74}}, "structure": {"origin_choice": 2, "cell": {"a": 5.498, "b": 13.357, "c": 24.319}, "sites": [["Cs", "16g", 0.125, 0.125, 0.3007], ["Al", "8a", 0.125, 0.125, 0.125], ["B", "8b", 0.125, 0.125, 0.625], ["S", "32h", 0.0896, 0.2924, 0.8286]], "relaxed_in": "r²SCAN+rVV10", "starting_structure": "a calculated one from the Alexandria database"}, "ground_state": {"method": "r²SCAN+rVV10", "program": "our DFT code", "energy_above_hull_meV_per_atom": 48, "magnetic_order": "none"}, "notes_on_the_results": {"notes": ["Part of Al 3p lies far down, among the s bands, which pull its lower mark down to −13.2 eV, and can pull its centre too, which comes out at −6.41 eV, so neither is given as a value.", "Part of B 2p lies far down, among the s bands, which pull its lower mark down to −12.4 eV, and can pull its centre too, which comes out at −6.37 eV, so neither is given as a value.", "The highest energy at which Cs 5p holds most of the states is −7.75 eV, and the next band begins 1.35 eV above that.", "The rest of the states lies in shells that aren't named, such as most elements' outer s, or in no orbital, as between the atoms. At the conduction-band bottom it is so large that the named shells are a poor description. Most metals' empty p shells aren't projected on, so their neighbours' counts and shares take in part of that weight."]}, "run_times": {"this_property": ["Our DFT code, r²SCAN+rVV10 single point with density of states (16 atoms, 5×5×5 k-mesh, 11×11×11 k-mesh for the density of states): 26 s on 16 vCPUs (AMD EPYC)."]}}